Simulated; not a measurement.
{"material": "amorphous Si₀.₆Al₀.₄O₁.₅₄N₀.₁₇ on GaN", "family": "amorphous insulators on GaN and silicon carbide", "design": {"channel": "GaN", "host": "Si", "guest": "Al", "share": 0.4, "nitrogen": 0.1}, "what": "one periodic stack of amorphous Si₀.₆Al₀.₄O₁.₅₄N₀.₁₇ and GaN(0001), with two interfaces", "formula": "Al19Ga120H18N129O80Si28", "method": "Quenched from the melt with the learned potential PET-MAD, and partly relaxed in r²SCAN with the channel's inner planes held. The barriers use this stack's line-up, HSE06 edges for the channel, and dielectric-dependent PBE0 edges for the vibrating glass. The channel is two mirrored halves, whose backs are capped with hydrogen and face each other across a gap.", "check_against_measurements": {"summary": "Barriers for holes were compared with 18 photoemission values from three groups, mostly of simple oxides on GaN. A change of insulator within one group's values was 0.63 eV off, against 1.03 eV for predicting no change, but among the metal oxides alone it was hardly better than predicting no change. Barriers for electrons failed the same check (1.6 eV off, no better than no change), and oxynitrides, the interface's own dipole and the other properties are unchecked.", "properties": {"barrier for holes": {"bar": "missed, with an error in a change of 0.63 eV, where 0.5 was allowed and predicting no change gives 1.03", "least_change_taken_as_resolved": "0.65 eV"}}, "failed": {"barrier for electrons": "an error in a change of 1.63 eV, against a bar of 0.50 and 1.60 for predicting no change"}}, "known_limit": "Against 12 measured cases on GaN and SiC, ten of this method's conduction edges were within about 0.8 eV, as often high as low. MgO's was about 3 eV too low, and that of an oxide of Al and Ti 1.5 eV too high. So a change in the barrier for electrons between insulators was no better than predicting none.", "caveats": ["By our own rule, a cell is partly crystallised if its cations' strongest Bragg peak is over half a perfect crystal's. Glassy ones have 0.15 to 0.4 of it, and some lie between.", "The hybrid's gaps of these glasses can miss those of real films by about 2 eV either way. Silica's is 9.9 eV against a measured 8.9 (Afanas'ev and Stesmans, 2000), and MgO's barriers on GaN are 2.3 eV for holes and 0.1 for electrons, against a measured 1.2 and 2.8 (Supardan and colleagues, 2019)."], "against_photoemission": "This very pair wasn't compared. In the check's SiO₂ on GaN, the barrier for holes is within 0.1 eV of the median of 2 series of measurements (whose values span 1.2 eV). Nitrogen moves the valence edge, and this design may miss by another amount.", "quench_ps": 13.8, "partly_crystallised": false, "strongest_bragg_peak_of_the_cations": 0.273, "barriers_ev": {"electrons": 4.407, "holes": 0.297}, "r2scan_gap_at_one_k_point_ev": 0.211, "largest_force_left_ev_angstrom": 0.065, "structure_from_learned_potential": {"lattice_angstrom": [[9.567, 5.524, 0.0], [-9.567, 5.524, 0.0], [0.0, 0.0, 47.267]], "sites_fractional": [["Ga", 0.0044, 0.5081, 0.5911], ["Ga", 0.1692, 0.8385, 0.5925], ["Ga", 0.0137, 0.018, 0.5973], ["Ga", 0.1736, 0.3468, 0.5902], ["Ga", 0.3322, 0.6709, 0.5942], ["Ga", 0.3442, 0.1758, 0.5943], ["Ga", 0.4996, 0.5096, 0.5937], ["Ga", 0.6704, 0.8388, 0.594], ["Ga", 0.5043, 0.0078, 0.5922], ["Ga", 0.6761, 0.3497, 0.592], ["Ga", 0.8431, 0.6774, 0.5932], ["Ga", 0.8366, 0.1728, 0.5934], ["N", 0.1695, 0.6727, 0.5783], ["N", 0.3378, 0.0064, 0.5802], ["N", 0.1775, 0.178, 0.5806], ["N", 0.3367, 0.511, 0.5779], ["N", 0.5028, 0.8386, 0.5811], ["N", 0.5061, 0.344, 0.5805], ["N", 0.6721, 0.674, 0.5809], ["N", 0.8404, 0.0059, 0.5817], ["N", 0.6712, 0.1771, 0.5801], ["N", 0.8409, 0.5113, 0.5783], ["N", 0.0061, 0.8491, 0.5812], ["N", 0.0005, 0.3377, 0.5794], ["Ga", 0.1675, 0.6673, 0.5379], ["Ga", 0.3337, 0.0007, 0.5385], ["Ga", 0.1677, 0.167, 0.5389], ["Ga", 0.3341, 0.5019, 0.5376], ["Ga", 0.4999, 0.8331, 0.5389], ["Ga", 0.5003, 0.3346, 0.5388], ["Ga", 0.6672, 0.6674, 0.539], ["Ga", 0.835, 0.0004, 0.5394], ["Ga", 0.6675, 0.1682, 0.5384], ["Ga", 0.8344, 0.5016, 0.5376], ["Ga", 0.0007, 0.836, 0.5392], ["Ga", 0.9996, 0.3336, 0.538], ["N", 0.0, 0.5, 0.5251], ["N", 0.1667, 0.8333, 0.5251], ["N", 0.0, 0.0, 0.5251], ["N", 0.1667, 0.3333, 0.5251], ["N", 0.3333, 0.6667, 0.5251], ["N", 0.3333, 0.1667, 0.5251], ["N", 0.5, 0.5, 0.5251], ["N", 0.6667, 0.8333, 0.5251], ["N", 0.5, 0.0, 0.5251], ["N", 0.6667, 0.3333, 0.5251], ["N", 0.8333, 0.6667, 0.5251], ["N", 0.8333, 0.1667, 0.5251], ["Ga", 0.0, 0.5, 0.4837], ["Ga", 0.1667, 0.8333, 0.4837], ["Ga", 0.0, 0.0, 0.4837], ["Ga", 0.1667, 0.3333, 0.4837], ["Ga", 0.3333, 0.6667, 0.4837], ["Ga", 0.3333, 0.1667, 0.4837], ["Ga", 0.5, 0.5, 0.4837], ["Ga", 0.6667, 0.8333, 0.4837], ["Ga", 0.5, 0.0, 0.4837], ["Ga", 0.6667, 0.3333, 0.4837], ["Ga", 0.8333, 0.6667, 0.4837], ["Ga", 0.8333, 0.1667, 0.4837], ["N", 0.1667, 0.6667, 0.4702], ["N", 0.3333, 1.0, 0.4702], ["N", 0.1667, 0.1667, 0.4702], ["N", 0.3333, 0.5, 0.4702], ["N", 0.5, 0.8333, 0.4702], ["N", 0.5, 0.3333, 0.4702], ["N", 0.6667, 0.6667, 0.4702], ["N", 0.8333, 1.0, 0.4702], ["N", 0.6667, 0.1667, 0.4702], ["N", 0.8333, 0.5, 0.4702], ["N", 0.0, 0.8333, 0.4702], ["N", 1.0, 0.3333, 0.4702], ["Ga", 0.1667, 0.6667, 0.4288], ["Ga", 0.3333, 1.0, 0.4288], ["Ga", 0.1667, 0.1667, 0.4288], ["Ga", 0.3333, 0.5, 0.4288], ["Ga", 0.5, 0.8333, 0.4288], ["Ga", 0.5, 0.3333, 0.4288], ["Ga", 0.6667, 0.6667, 0.4288], ["Ga", 0.8333, 1.0, 0.4288], ["Ga", 0.6667, 0.1667, 0.4288], ["Ga", 0.8333, 0.5, 0.4288], ["Ga", 0.0, 0.8333, 0.4288], ["Ga", 1.0, 0.3333, 0.4288], ["N", 0.0, 0.5, 0.4152], ["N", 0.1667, 0.8333, 0.4152], ["N", 0.0, 0.0, 0.4152], ["N", 0.1667, 0.3333, 0.4152], ["N", 0.3333, 0.6667, 0.4152], ["N", 0.3333, 0.1667, 0.4152], ["N", 0.5, 0.5, 0.4152], ["N", 0.6667, 0.8333, 0.4152], ["N", 0.5, 0.0, 0.4152], ["N", 0.6667, 0.3333, 0.4152], ["N", 0.8333, 0.6667, 0.4152], ["N", 0.8333, 0.1667, 0.4152], ["Ga", 0.0, 0.5, 0.3738], ["Ga", 0.1667, 0.8333, 0.3738], ["Ga", 0.0, 0.0, 0.3738], ["Ga", 0.1667, 0.3333, 0.3738], ["Ga", 0.3333, 0.6667, 0.3738], ["Ga", 0.3333, 0.1667, 0.3738], ["Ga", 0.5, 0.5, 0.3738], ["Ga", 0.6667, 0.8333, 0.3738], ["Ga", 0.5, 0.0, 0.3738], ["Ga", 0.6667, 0.3333, 0.3738], ["Ga", 0.8333, 0.6667, 0.3738], ["Ga", 0.8333, 0.1667, 0.3738], ["N", 0.1667, 0.6667, 0.3603], ["N", 0.3333, 1.0, 0.3603], ["N", 0.1667, 0.1667, 0.3603], ["N", 0.3333, 0.5, 0.3603], ["N", 0.5, 0.8333, 0.3603], ["N", 0.5, 0.3333, 0.3603], ["N", 0.6667, 0.6667, 0.3603], ["N", 0.8333, 1.0, 0.3603], ["N", 0.6667, 0.1667, 0.3603], ["N", 0.8333, 0.5, 0.3603], ["N", 0.0, 0.8333, 0.3603], ["N", 1.0, 0.3333, 0.3603], ["H", 0.3333, 1.0, 0.3387], ["H", 0.1667, 0.1667, 0.3387], ["H", 0.3333, 0.5, 0.3387], ["H", 0.5, 0.8333, 0.3387], ["H", 0.6667, 0.6667, 0.3387], ["H", 0.6667, 0.1667, 0.3387], ["H", 0.8333, 0.5, 0.3387], ["H", 0.0, 0.8333, 0.3387], ["H", 1.0, 0.3333, 0.3387], ["Ga", 0.9978, 0.4997, 0.999], ["Ga", 0.1703, 0.8335, 0.9993], ["Ga", 0.0004, 0.9958, 0.0016], ["Ga", 0.1574, 0.3237, 0.9979], ["Ga", 0.3383, 0.665, 0.9988], ["Ga", 0.3365, 0.167, 0.9998], ["Ga", 0.4969, 0.4933, 0.9989], ["Ga", 0.6732, 0.8308, 0.0049], ["Ga", 0.5048, 0.9977, 0.0009], ["Ga", 0.6595, 0.3273, 0.0025], ["Ga", 0.8317, 0.6618, 0.0008], ["Ga", 0.8278, 0.1712, 0.002], ["N", 0.1706, 0.6667, 0.0121], ["N", 0.3348, 0.9988, 0.0122], ["N", 0.1666, 0.1639, 0.0129], ["N", 0.3269, 0.4922, 0.0112], ["N", 0.5017, 0.8279, 0.0147], ["N", 0.4952, 0.3312, 0.015], ["N", 0.6644, 0.658, 0.0142], ["N", 0.8377, 0.0057, 0.0139], ["N", 0.6637, 0.1645, 0.0166], ["N", 0.8304, 0.4947, 0.0136], ["N", 0.0017, 0.8299, 0.0139], ["N", 0.001, 0.3357, 0.013], ["Ga", 0.1677, 0.6668, 0.0543], ["Ga", 0.3336, 0.0001, 0.0545], ["Ga", 0.1674, 0.1672, 0.0547], ["Ga", 0.3324, 0.4989, 0.0539], ["Ga", 0.4993, 0.8326, 0.0555], ["Ga", 0.4992, 0.3332, 0.0555], ["Ga", 0.666, 0.6638, 0.0555], ["Ga", 0.8346, 0.0019, 0.0557], ["Ga", 0.6663, 0.1664, 0.0564], ["Ga", 0.8332, 0.499, 0.055], ["Ga", 0.0006, 0.8326, 0.0552], ["Ga", 0.001, 0.3345, 0.0547], ["N", 0.0, 0.5, 0.0685], ["N", 0.1667, 0.8333, 0.0685], ["N", 0.0, 0.0, 0.0685], ["N", 0.1667, 0.3333, 0.0685], ["N", 0.3333, 0.6667, 0.0685], ["N", 0.3333, 0.1667, 0.0685], ["N", 0.5, 0.5, 0.0685], ["N", 0.6667, 0.8333, 0.0685], ["N", 0.5, 0.0, 0.0685], ["N", 0.6667, 0.3333, 0.0685], ["N", 0.8333, 0.6667, 0.0685], ["N", 0.8333, 0.1667, 0.0685], ["Ga", 0.0, 0.5, 0.1099], ["Ga", 0.1667, 0.8333, 0.1099], ["Ga", 0.0, 0.0, 0.1099], ["Ga", 0.1667, 0.3333, 0.1099], ["Ga", 0.3333, 0.6667, 0.1099], ["Ga", 0.3333, 0.1667, 0.1099], ["Ga", 0.5, 0.5, 0.1099], ["Ga", 0.6667, 0.8333, 0.1099], ["Ga", 0.5, 0.0, 0.1099], ["Ga", 0.6667, 0.3333, 0.1099], ["Ga", 0.8333, 0.6667, 0.1099], ["Ga", 0.8333, 0.1667, 0.1099], ["N", 0.1667, 0.6667, 0.1234], ["N", 0.3333, 1.0, 0.1234], ["N", 0.1667, 0.1667, 0.1234], ["N", 0.3333, 0.5, 0.1234], ["N", 0.5, 0.8333, 0.1234], ["N", 0.5, 0.3333, 0.1234], ["N", 0.6667, 0.6667, 0.1234], ["N", 0.8333, 1.0, 0.1234], ["N", 0.6667, 0.1667, 0.1234], ["N", 0.8333, 0.5, 0.1234], ["N", 0.0, 0.8333, 0.1234], ["N", 1.0, 0.3333, 0.1234], ["Ga", 0.1667, 0.6667, 0.1648], ["Ga", 0.3333, 1.0, 0.1648], ["Ga", 0.1667, 0.1667, 0.1648], ["Ga", 0.3333, 0.5, 0.1648], ["Ga", 0.5, 0.8333, 0.1648], ["Ga", 0.5, 0.3333, 0.1648], ["Ga", 0.6667, 0.6667, 0.1648], ["Ga", 0.8333, 1.0, 0.1648], ["Ga", 0.6667, 0.1667, 0.1648], ["Ga", 0.8333, 0.5, 0.1648], ["Ga", 0.0, 0.8333, 0.1648], ["Ga", 1.0, 0.3333, 0.1648], ["N", 0.0, 0.5, 0.1784], ["N", 0.1667, 0.8333, 0.1784], ["N", 0.0, 0.0, 0.1784], ["N", 0.1667, 0.3333, 0.1784], ["N", 0.3333, 0.6667, 0.1784], ["N", 0.3333, 0.1667, 0.1784], ["N", 0.5, 0.5, 0.1784], ["N", 0.6667, 0.8333, 0.1784], ["N", 0.5, 0.0, 0.1784], ["N", 0.6667, 0.3333, 0.1784], ["N", 0.8333, 0.6667, 0.1784], ["N", 0.8333, 0.1667, 0.1784], ["Ga", 0.0, 0.5, 0.2198], ["Ga", 0.1667, 0.8333, 0.2198], ["Ga", 0.0, 0.0, 0.2198], ["Ga", 0.1667, 0.3333, 0.2198], ["Ga", 0.3333, 0.6667, 0.2198], ["Ga", 0.3333, 0.1667, 0.2198], ["Ga", 0.5, 0.5, 0.2198], ["Ga", 0.6667, 0.8333, 0.2198], ["Ga", 0.5, 0.0, 0.2198], ["Ga", 0.6667, 0.3333, 0.2198], ["Ga", 0.8333, 0.6667, 0.2198], ["Ga", 0.8333, 0.1667, 0.2198], ["N", 0.1667, 0.6667, 0.2333], ["N", 0.3333, 1.0, 0.2333], ["N", 0.1667, 0.1667, 0.2333], ["N", 0.3333, 0.5, 0.2333], ["N", 0.5, 0.8333, 0.2333], ["N", 0.5, 0.3333, 0.2333], ["N", 0.6667, 0.6667, 0.2333], ["N", 0.8333, 1.0, 0.2333], ["N", 0.6667, 0.1667, 0.2333], ["N", 0.8333, 0.5, 0.2333], ["N", 0.0, 0.8333, 0.2333], ["N", 1.0, 0.3333, 0.2333], ["H", 0.3333, 1.0, 0.2549], ["H", 0.1667, 0.1667, 0.2549], ["H", 0.3333, 0.5, 0.2549], ["H", 0.5, 0.8333, 0.2549], ["H", 0.6667, 0.6667, 0.2549], ["H", 0.6667, 0.1667, 0.2549], ["H", 0.8333, 0.5, 0.2549], ["H", 0.0, 0.8333, 0.2549], ["H", 1.0, 0.3333, 0.2549], ["O", 0.7076, 0.8464, 0.8287], ["O", 0.0031, 0.535, 0.9605], ["O", 0.1245, 0.6471, 0.8009], ["Si", 0.6484, 0.1681, 0.9512], ["O", 0.6622, 0.573, 0.6696], ["N", 0.3223, 0.1144, 0.7451], ["O", 0.6973, 0.4384, 0.8744], ["Al", 0.3188, 0.9319, 0.7586], ["O", 0.2092, 0.0858, 0.8644], ["Si", 0.3927, 0.9424, 0.8219], ["O", 0.8602, 0.673, 0.9622], ["Si", 0.8459, 0.9164, 0.9449], ["Al", 0.587, 0.5205, 0.8639], ["O", 0.1498, 0.8152, 0.958], ["O", 0.8573, 0.9879, 0.6914], ["O", 0.0657, 0.0885, 0.6357], ["Al", 0.513, 0.2216, 0.7481], ["O", 0.6393, 0.6875, 0.8759], ["O", 0.1427, 0.2716, 0.8758], ["Si", 0.616, 0.2792, 0.8924], ["O", 0.3705, 0.166, 0.6332], ["Si", 0.7013, 0.9343, 0.7013], ["Si", 0.4306, 0.6486, 0.708], ["O", 0.6565, 0.2322, 0.6724], ["O", 0.2804, 0.5073, 0.9058], ["O", 0.7682, 0.1974, 0.7714], ["Si", 0.194, 0.7012, 0.7097], ["O", 0.8528, 0.6702, 0.6318], ["Al", 0.565, 0.4615, 0.7931], ["Si", 0.6795, 0.8115, 0.7945], ["O", 0.6955, 0.9875, 0.732], ["O", 0.8457, 0.325, 0.7157], ["O", 0.9523, 0.002, 0.8575], ["N", 0.554, 0.002, 0.9632], ["O", 0.1366, 0.6773, 0.6766], ["O", 0.4706, 0.176, 0.8763], ["Al", 0.5734, 0.6594, 0.6593], ["Si", 0.4118, 0.5368, 0.7712], ["Al", 0.359, 0.6595, 0.9232], ["Si", 0.655, 0.0418, 0.7611], ["Al", 0.5624, 0.8522, 0.952], ["O", 0.7828, 0.3506, 0.8191], ["O", 0.6093, 0.3304, 0.7195], ["O", 0.3162, 0.1787, 0.9598], ["O", 0.725, 0.2278, 0.8689], ["Al", 0.2295, 0.1258, 0.6607], ["O", 0.3026, 0.2963, 0.9202], ["Si", 0.194, 0.8252, 0.9217], ["Si", 0.9953, 0.9324, 0.7735], ["O", 0.0579, 0.0663, 0.9107], ["Al", 0.7777, 0.4827, 0.8385], ["N", 0.4653, 0.5324, 0.6311], ["N", 0.5772, 0.6387, 0.7851], ["O", 0.9098, 0.637, 0.8254], ["N", 0.3849, 0.3741, 0.7783], ["O", 0.1077, 0.0784, 0.7883], ["Si", 0.0835, 0.1033, 0.8769], ["Si", 0.0078, 0.3646, 0.7089], ["Al", 0.78, 0.3563, 0.7813], ["O", 0.0275, 0.7093, 0.916], ["O", 0.5549, 0.3448, 0.9178], ["O", 0.1111, 0.527, 0.7183], ["O", 0.3586, 0.7403, 0.7064], ["Si", 0.678, 0.016, 0.6451], ["N", 0.8348, 0.1704, 0.6348], ["Si", 0.1523, 0.6713, 0.6434], ["N", 0.1995, 0.84, 0.725], ["Si", 0.9866, 0.6574, 0.7949], ["O", 0.3193, 0.9748, 0.7957], ["O", 0.551, 0.0658, 0.824], ["O", 0.9203, 0.2506, 0.9051], ["Si", 0.318, 0.4435, 0.6499], ["O", 0.818, 0.2426, 0.9649], ["Al", 0.0335, 0.226, 0.6493], ["O", 0.701, 0.8246, 0.9657], ["O", 0.2612, 0.9752, 0.907], ["Si", 0.4417, 0.3249, 0.941], ["Si", 0.9881, 0.664, 0.949], ["Al", 0.2352, 0.0094, 0.7124], ["O", 0.158, 0.8088, 0.6303], ["O", 0.8226, 0.0463, 0.9405], ["O", 0.0285, 0.8073, 0.7804], ["O", 0.4863, 0.4583, 0.9608], ["O", 0.1695, 0.3809, 0.6296], ["O", 0.89, 0.5299, 0.7735], ["Si", 0.7631, 0.1449, 0.8935], ["Si", 0.7628, 0.5384, 0.6517], ["O", 0.6249, 0.9162, 0.7825], ["Si", 0.3182, 0.0406, 0.8746], ["O", 0.8362, 0.8755, 0.7826], ["O", 0.5984, 0.7574, 0.696], ["O", 0.3986, 0.6931, 0.9608], ["O", 0.8358, 0.1253, 0.8312], ["Al", 0.1541, 0.1498, 0.9408], ["O", 0.3803, 0.7892, 0.8183], ["O", 0.8018, 0.824, 0.9167], ["O", 0.2894, 0.7615, 0.9159], ["O", 0.4175, 0.5661, 0.736], ["O", 0.9989, 0.9791, 0.9614], ["O", 0.6221, 0.4865, 0.8287], ["O", 0.39, 0.5568, 0.6779], ["O", 0.5944, 0.2665, 0.9662], ["O", 0.9931, 0.3373, 0.6731], ["O", 0.318, 0.9295, 0.8531], ["Al", 0.8593, 0.3545, 0.6505], ["O", 0.4149, 0.4208, 0.8714], ["O", 0.5206, 0.0596, 0.7521], ["O", 0.5431, 0.0337, 0.6326], ["O", 0.0947, 0.2612, 0.9589], ["O", 0.3327, 0.7809, 0.7634], ["O", 0.6108, 0.3398, 0.7764], ["O", 0.3501, 0.0767, 0.6807], ["O", 0.1271, 0.0559, 0.6919], ["Al", 0.9372, 0.2279, 0.9405], ["O", 0.6354, 0.9924, 0.6779], ["Si", 0.2863, 0.3801, 0.8913], ["Al", 0.4852, 0.1296, 0.6566], ["Al", 0.0054, 0.0727, 0.7134], ["Si", 0.2823, 0.6945, 0.7921], ["O", 0.2921, 0.5551, 0.7867], ["N", 0.7253, 0.9791, 0.8805], ["Al", 0.7177, 0.182, 0.8323], ["Si", 0.7258, 0.3401, 0.6993], ["O", 0.2473, 0.2948, 0.6668], ["O", 0.7208, 0.3939, 0.6311], ["Si", 0.6797, 0.8182, 0.8956], ["O", 0.6594, 0.8605, 0.6349], ["O", 0.0424, 0.2476, 0.7197], ["O", 0.0069, 0.5168, 0.6316], ["O", 0.5444, 0.7833, 0.917], ["Al", 0.2638, 0.191, 0.7726], ["N", 0.657, 0.1785, 0.9159], ["Si", 0.8047, 0.9862, 0.8471], ["O", 0.83, 0.4777, 0.6768], ["O", 0.2889, 0.6641, 0.6325], ["O", 0.0057, 0.969, 0.7402]]}, "structure_after_r2scan": {"lattice_angstrom": [[9.567, 5.524, 0.0], [-9.567, 5.524, 0.0], [0.0, 0.0, 47.267]], "sites_fractional": [["Ga", 0.0025, 0.5058, 0.5908], ["Ga", 0.1664, 0.835, 0.5928], ["Ga", 0.0083, 0.0124, 0.5966], ["Ga", 0.1712, 0.3435, 0.5903], ["Ga", 0.3309, 0.67, 0.5945], ["Ga", 0.34, 0.1713, 0.5946], ["Ga", 0.4974, 0.5064, 0.5951], ["Ga", 0.6696, 0.8397, 0.5936], ["Ga", 0.5017, 0.0044, 0.5922], ["Ga", 0.6738, 0.3436, 0.5924], ["Ga", 0.8372, 0.6716, 0.5946], ["Ga", 0.8348, 0.1701, 0.5938], ["N", 0.1677, 0.6704, 0.5783], ["N", 0.3347, 0.0028, 0.5801], ["N", 0.1747, 0.1748, 0.5804], ["N", 0.3358, 0.5091, 0.5787], ["N", 0.4998, 0.8361, 0.5804], ["N", 0.5041, 0.3405, 0.581], ["N", 0.6685, 0.6714, 0.5814], ["N", 0.8399, 0.0059, 0.5806], ["N", 0.6693, 0.1731, 0.5798], ["N", 0.838, 0.5084, 0.5786], ["N", 0.0011, 0.8425, 0.5815], ["N", 0.999, 0.3358, 0.5793], ["Ga", 0.1675, 0.6673, 0.538], ["Ga", 0.3334, 0.0003, 0.5387], ["Ga", 0.1675, 0.1667, 0.539], ["Ga", 0.3344, 0.502, 0.5382], ["Ga", 0.4994, 0.8329, 0.5389], ["Ga", 0.5002, 0.3344, 0.5393], ["Ga", 0.6668, 0.667, 0.5395], ["Ga", 0.835, 0.0007, 0.5392], ["Ga", 0.6674, 0.1677, 0.5386], ["Ga", 0.834, 0.5016, 0.538], ["Ga", 0.9996, 0.8348, 0.5396], ["Ga", 0.9992, 0.3332, 0.5381], ["N", 0.0, 0.5, 0.5251], ["N", 0.1667, 0.8333, 0.5251], ["N", 0.0, 0.0, 0.5251], ["N", 0.1667, 0.3333, 0.5251], ["N", 0.3333, 0.6667, 0.5251], ["N", 0.3333, 0.1667, 0.5251], ["N", 0.5, 0.5, 0.5251], ["N", 0.6667, 0.8333, 0.5251], ["N", 0.5, 0.0, 0.5251], ["N", 0.6667, 0.3333, 0.5251], ["N", 0.8333, 0.6667, 0.5251], ["N", 0.8333, 0.1667, 0.5251], ["Ga", 0.0, 0.5, 0.4837], ["Ga", 0.1667, 0.8333, 0.4837], ["Ga", 0.0, 0.0, 0.4837], ["Ga", 0.1667, 0.3333, 0.4837], ["Ga", 0.3333, 0.6667, 0.4837], ["Ga", 0.3333, 0.1667, 0.4837], ["Ga", 0.5, 0.5, 0.4837], ["Ga", 0.6667, 0.8333, 0.4837], ["Ga", 0.5, 0.0, 0.4837], ["Ga", 0.6667, 0.3333, 0.4837], ["Ga", 0.8333, 0.6667, 0.4837], ["Ga", 0.8333, 0.1667, 0.4837], ["N", 0.1667, 0.6667, 0.4702], ["N", 0.3333, 1.0, 0.4702], ["N", 0.1667, 0.1667, 0.4702], ["N", 0.3333, 0.5, 0.4702], ["N", 0.5, 0.8333, 0.4702], ["N", 0.5, 0.3333, 0.4702], ["N", 0.6667, 0.6667, 0.4702], ["N", 0.8333, 1.0, 0.4702], ["N", 0.6667, 0.1667, 0.4702], ["N", 0.8333, 0.5, 0.4702], ["N", 0.0, 0.8333, 0.4702], ["N", 1.0, 0.3333, 0.4702], ["Ga", 0.1667, 0.6667, 0.4288], ["Ga", 0.3333, 1.0, 0.4288], ["Ga", 0.1667, 0.1667, 0.4288], ["Ga", 0.3333, 0.5, 0.4288], ["Ga", 0.5, 0.8333, 0.4288], ["Ga", 0.5, 0.3333, 0.4288], ["Ga", 0.6667, 0.6667, 0.4288], ["Ga", 0.8333, 1.0, 0.4288], ["Ga", 0.6667, 0.1667, 0.4288], ["Ga", 0.8333, 0.5, 0.4288], ["Ga", 0.0, 0.8333, 0.4288], ["Ga", 1.0, 0.3333, 0.4288], ["N", 0.0, 0.5, 0.4152], ["N", 0.1667, 0.8333, 0.4152], ["N", 0.0, 0.0, 0.4152], ["N", 0.1667, 0.3333, 0.4152], ["N", 0.3333, 0.6667, 0.4152], ["N", 0.3333, 0.1667, 0.4152], ["N", 0.5, 0.5, 0.4152], ["N", 0.6667, 0.8333, 0.4152], ["N", 0.5, 0.0, 0.4152], ["N", 0.6667, 0.3333, 0.4152], ["N", 0.8333, 0.6667, 0.4152], ["N", 0.8333, 0.1667, 0.4152], ["Ga", 0.0, 0.5, 0.3738], ["Ga", 0.1667, 0.8333, 0.3738], ["Ga", 0.0, 0.0, 0.3738], ["Ga", 0.1667, 0.3333, 0.3738], ["Ga", 0.3333, 0.6667, 0.3738], ["Ga", 0.3333, 0.1667, 0.3738], ["Ga", 0.5, 0.5, 0.3738], ["Ga", 0.6667, 0.8333, 0.3738], ["Ga", 0.5, 0.0, 0.3738], ["Ga", 0.6667, 0.3333, 0.3738], ["Ga", 0.8333, 0.6667, 0.3738], ["Ga", 0.8333, 0.1667, 0.3738], ["N", 0.1667, 0.6667, 0.3603], ["N", 0.3333, 1.0, 0.3603], ["N", 0.1667, 0.1667, 0.3603], ["N", 0.3333, 0.5, 0.3603], ["N", 0.5, 0.8333, 0.3603], ["N", 0.5, 0.3333, 0.3603], ["N", 0.6667, 0.6667, 0.3603], ["N", 0.8333, 1.0, 0.3603], ["N", 0.6667, 0.1667, 0.3603], ["N", 0.8333, 0.5, 0.3603], ["N", 0.0, 0.8333, 0.3603], ["N", 1.0, 0.3333, 0.3603], ["H", 0.3333, 1.0, 0.3387], ["H", 0.1667, 0.1667, 0.3387], ["H", 0.3333, 0.5, 0.3387], ["H", 0.5, 0.8333, 0.3387], ["H", 0.6667, 0.6667, 0.3387], ["H", 0.6667, 0.1667, 0.3387], ["H", 0.8333, 0.5, 0.3387], ["H", 0.0, 0.8333, 0.3387], ["H", 1.0, 0.3333, 0.3387], ["Ga", 0.9961, 0.4967, 0.9992], ["Ga", 0.1678, 0.8303, 0.999], ["Ga", 0.998, 0.9925, 0.0012], ["Ga", 0.154, 0.3194, 0.9973], ["Ga", 0.3359, 0.6617, 0.9986], ["Ga", 0.3344, 0.164, 0.9993], ["Ga", 0.4941, 0.4896, 0.9981], ["Ga", 0.6706, 0.8276, 0.0045], ["Ga", 0.5029, 0.9938, 0.0008], ["Ga", 0.6579, 0.3239, 0.0021], ["Ga", 0.8296, 0.6586, 0.0006], ["Ga", 0.8258, 0.1683, 0.0013], ["N", 0.1689, 0.6644, 0.0123], ["N", 0.3327, 0.9961, 0.0122], ["N", 0.1645, 0.1609, 0.0127], ["N", 0.3246, 0.4886, 0.0111], ["N", 0.4997, 0.8242, 0.0149], ["N", 0.4937, 0.3283, 0.0147], ["N", 0.6621, 0.6546, 0.014], ["N", 0.8357, 0.0029, 0.0137], ["N", 0.6627, 0.1617, 0.0165], ["N", 0.8285, 0.4918, 0.0137], ["N", 0.9998, 0.8271, 0.0138], ["N", 0.9989, 0.3324, 0.013], ["Ga", 0.1675, 0.6666, 0.0541], ["Ga", 0.3333, 0.9998, 0.0543], ["Ga", 0.167, 0.1669, 0.0544], ["Ga", 0.332, 0.4982, 0.0535], ["Ga", 0.4991, 0.8322, 0.0554], ["Ga", 0.499, 0.333, 0.0552], ["Ga", 0.6656, 0.6633, 0.0552], ["Ga", 0.8343, 0.0017, 0.0553], ["Ga", 0.6662, 0.1662, 0.0562], ["Ga", 0.8328, 0.4986, 0.0548], ["Ga", 0.0004, 0.8324, 0.055], ["Ga", 0.0007, 0.334, 0.0545], ["N", 0.0, 0.5, 0.0685], ["N", 0.1667, 0.8333, 0.0685], ["N", 0.0, 0.0, 0.0685], ["N", 0.1667, 0.3333, 0.0685], ["N", 0.3333, 0.6667, 0.0685], ["N", 0.3333, 0.1667, 0.0685], ["N", 0.5, 0.5, 0.0685], ["N", 0.6667, 0.8333, 0.0685], ["N", 0.5, 0.0, 0.0685], ["N", 0.6667, 0.3333, 0.0685], ["N", 0.8333, 0.6667, 0.0685], ["N", 0.8333, 0.1667, 0.0685], ["Ga", 0.0, 0.5, 0.1099], ["Ga", 0.1667, 0.8333, 0.1099], ["Ga", 0.0, 0.0, 0.1099], ["Ga", 0.1667, 0.3333, 0.1099], ["Ga", 0.3333, 0.6667, 0.1099], ["Ga", 0.3333, 0.1667, 0.1099], ["Ga", 0.5, 0.5, 0.1099], ["Ga", 0.6667, 0.8333, 0.1099], ["Ga", 0.5, 0.0, 0.1099], ["Ga", 0.6667, 0.3333, 0.1099], ["Ga", 0.8333, 0.6667, 0.1099], ["Ga", 0.8333, 0.1667, 0.1099], ["N", 0.1667, 0.6667, 0.1234], ["N", 0.3333, 1.0, 0.1234], ["N", 0.1667, 0.1667, 0.1234], ["N", 0.3333, 0.5, 0.1234], ["N", 0.5, 0.8333, 0.1234], ["N", 0.5, 0.3333, 0.1234], ["N", 0.6667, 0.6667, 0.1234], ["N", 0.8333, 1.0, 0.1234], ["N", 0.6667, 0.1667, 0.1234], ["N", 0.8333, 0.5, 0.1234], ["N", 0.0, 0.8333, 0.1234], ["N", 1.0, 0.3333, 0.1234], ["Ga", 0.1667, 0.6667, 0.1648], ["Ga", 0.3333, 1.0, 0.1648], ["Ga", 0.1667, 0.1667, 0.1648], ["Ga", 0.3333, 0.5, 0.1648], ["Ga", 0.5, 0.8333, 0.1648], ["Ga", 0.5, 0.3333, 0.1648], ["Ga", 0.6667, 0.6667, 0.1648], ["Ga", 0.8333, 1.0, 0.1648], ["Ga", 0.6667, 0.1667, 0.1648], ["Ga", 0.8333, 0.5, 0.1648], ["Ga", 0.0, 0.8333, 0.1648], ["Ga", 1.0, 0.3333, 0.1648], ["N", 0.0, 0.5, 0.1784], ["N", 0.1667, 0.8333, 0.1784], ["N", 0.0, 0.0, 0.1784], ["N", 0.1667, 0.3333, 0.1784], ["N", 0.3333, 0.6667, 0.1784], ["N", 0.3333, 0.1667, 0.1784], ["N", 0.5, 0.5, 0.1784], ["N", 0.6667, 0.8333, 0.1784], ["N", 0.5, 0.0, 0.1784], ["N", 0.6667, 0.3333, 0.1784], ["N", 0.8333, 0.6667, 0.1784], ["N", 0.8333, 0.1667, 0.1784], ["Ga", 0.0, 0.5, 0.2198], ["Ga", 0.1667, 0.8333, 0.2198], ["Ga", 0.0, 0.0, 0.2198], ["Ga", 0.1667, 0.3333, 0.2198], ["Ga", 0.3333, 0.6667, 0.2198], ["Ga", 0.3333, 0.1667, 0.2198], ["Ga", 0.5, 0.5, 0.2198], ["Ga", 0.6667, 0.8333, 0.2198], ["Ga", 0.5, 0.0, 0.2198], ["Ga", 0.6667, 0.3333, 0.2198], ["Ga", 0.8333, 0.6667, 0.2198], ["Ga", 0.8333, 0.1667, 0.2198], ["N", 0.1667, 0.6667, 0.2333], ["N", 0.3333, 1.0, 0.2333], ["N", 0.1667, 0.1667, 0.2333], ["N", 0.3333, 0.5, 0.2333], ["N", 0.5, 0.8333, 0.2333], ["N", 0.5, 0.3333, 0.2333], ["N", 0.6667, 0.6667, 0.2333], ["N", 0.8333, 1.0, 0.2333], ["N", 0.6667, 0.1667, 0.2333], ["N", 0.8333, 0.5, 0.2333], ["N", 0.0, 0.8333, 0.2333], ["N", 1.0, 0.3333, 0.2333], ["H", 0.3333, 1.0, 0.2549], ["H", 0.1667, 0.1667, 0.2549], ["H", 0.3333, 0.5, 0.2549], ["H", 0.5, 0.8333, 0.2549], ["H", 0.6667, 0.6667, 0.2549], ["H", 0.6667, 0.1667, 0.2549], ["H", 0.8333, 0.5, 0.2549], ["H", 0.0, 0.8333, 0.2549], ["H", 1.0, 0.3333, 0.2549], ["O", 0.6965, 0.8272, 0.8283], ["O", 0.0006, 0.5291, 0.9608], ["O", 0.1017, 0.6214, 0.7996], ["Si", 0.6442, 0.1606, 0.951], ["O", 0.6472, 0.528, 0.6733], ["N", 0.3034, 0.0943, 0.7444], ["O", 0.6842, 0.4207, 0.8742], ["Al", 0.2997, 0.908, 0.7581], ["O", 0.1983, 0.0772, 0.8645], ["Si", 0.3698, 0.9204, 0.8215], ["O", 0.8566, 0.6665, 0.9622], ["Si", 0.8402, 0.9067, 0.9444], ["Al", 0.5756, 0.505, 0.8636], ["O", 0.145, 0.8088, 0.958], ["O", 0.8382, 0.9645, 0.6916], ["O", 0.0514, 0.0699, 0.6349], ["Al", 0.4939, 0.1983, 0.748], ["O", 0.6357, 0.6728, 0.876], ["O", 0.1311, 0.2622, 0.8754], ["Si", 0.6033, 0.2624, 0.8918], ["O", 0.3543, 0.1502, 0.6333], ["Si", 0.6818, 0.912, 0.7006], ["Si", 0.4106, 0.6253, 0.7092], ["O", 0.6218, 0.2097, 0.6736], ["O", 0.2661, 0.4956, 0.9067], ["O", 0.7455, 0.1728, 0.7702], ["Si", 0.1761, 0.6805, 0.7101], ["O", 0.8266, 0.649, 0.6333], ["Al", 0.542, 0.4354, 0.7935], ["Si", 0.6605, 0.7882, 0.7943], ["O", 0.668, 0.9565, 0.7315], ["O", 0.8287, 0.2882, 0.7133], ["O", 0.9418, 0.9913, 0.857], ["N", 0.552, 0.995, 0.9634], ["O", 0.1232, 0.6593, 0.6766], ["O", 0.4575, 0.1603, 0.8758], ["Al", 0.5543, 0.6088, 0.6651], ["Si", 0.391, 0.5123, 0.7725], ["Al", 0.353, 0.6502, 0.9232], ["Si", 0.6316, 0.0151, 0.7608], ["Al", 0.5592, 0.8451, 0.9513], ["O", 0.7618, 0.3254, 0.8186], ["O", 0.606, 0.3145, 0.7217], ["O", 0.3085, 0.1701, 0.9595], ["O", 0.7076, 0.207, 0.8682], ["Al", 0.208, 0.0967, 0.6605], ["O", 0.2906, 0.286, 0.9199], ["Si", 0.189, 0.8168, 0.9214], ["Si", 0.9744, 0.9082, 0.7731], ["O", 0.0461, 0.0578, 0.9105], ["Al", 0.7596, 0.4584, 0.8379], ["N", 0.4575, 0.5105, 0.6334], ["N", 0.557, 0.6146, 0.786], ["O", 0.8917, 0.613, 0.8254], ["N", 0.3628, 0.3495, 0.779], ["O", 0.0859, 0.0545, 0.7879], ["Si", 0.0717, 0.0938, 0.8765], ["Si", 0.996, 0.3427, 0.7091], ["Al", 0.7556, 0.3304, 0.7809], ["O", 0.0233, 0.6986, 0.916], ["O", 0.5414, 0.3274, 0.9176], ["O", 0.0917, 0.5057, 0.7187], ["O", 0.34, 0.7165, 0.7055], ["Si", 0.6737, 0.0156, 0.6447], ["N", 0.8332, 0.1701, 0.6353], ["Si", 0.1497, 0.666, 0.6437], ["N", 0.1806, 0.8177, 0.7252], ["Si", 0.9638, 0.6321, 0.7944], ["O", 0.2967, 0.9514, 0.7951], ["O", 0.529, 0.0425, 0.8235], ["O", 0.9088, 0.2354, 0.904], ["Si", 0.3048, 0.42, 0.6508], ["O", 0.8147, 0.2346, 0.9642], ["Al", 0.0317, 0.212, 0.6501], ["O", 0.6963, 0.8154, 0.9657], ["O", 0.2503, 0.9658, 0.9069], ["Si", 0.4297, 0.3153, 0.94], ["Si", 0.9846, 0.657, 0.949], ["Al", 0.2109, 0.9845, 0.7128], ["O", 0.1493, 0.8011, 0.6305], ["O", 0.813, 0.0343, 0.9403], ["O", 0.0036, 0.7814, 0.7803], ["O", 0.4766, 0.4483, 0.9603], ["O", 0.1637, 0.3696, 0.6295], ["O", 0.8649, 0.5041, 0.7732], ["Si", 0.751, 0.129, 0.8928], ["Si", 0.7524, 0.5118, 0.6528], ["O", 0.6033, 0.8921, 0.7827], ["Si", 0.3043, 0.0274, 0.874], ["O", 0.814, 0.8537, 0.7806], ["O", 0.5787, 0.7314, 0.6954], ["O", 0.3949, 0.6871, 0.961], ["O", 0.8168, 0.1047, 0.8301], ["Al", 0.1454, 0.139, 0.9403], ["O", 0.3549, 0.766, 0.8185], ["O", 0.7955, 0.8121, 0.9167], ["O", 0.2891, 0.758, 0.9167], ["O", 0.3986, 0.5452, 0.7372], ["O", 0.9932, 0.9711, 0.9612], ["O", 0.6044, 0.4631, 0.8288], ["O", 0.3709, 0.5214, 0.6804], ["O", 0.5933, 0.2601, 0.9664], ["O", 0.9999, 0.33, 0.6731], ["O", 0.2969, 0.9124, 0.8527], ["Al", 0.8749, 0.354, 0.6503], ["O", 0.4044, 0.413, 0.872], ["O", 0.4977, 0.0334, 0.7517], ["O", 0.5354, 0.0288, 0.6321], ["O", 0.0858, 0.2506, 0.9587], ["O", 0.3141, 0.7565, 0.7632], ["O", 0.5856, 0.3112, 0.7773], ["O", 0.3211, 0.0422, 0.6796], ["O", 0.1043, 0.0307, 0.6913], ["Al", 0.9292, 0.2156, 0.9393], ["O", 0.6226, 0.9762, 0.6771], ["Si", 0.2736, 0.3712, 0.8911], ["Al", 0.4619, 0.1067, 0.6568], ["Al", 0.986, 0.0481, 0.7135], ["Si", 0.261, 0.6705, 0.7919], ["O", 0.2708, 0.5309, 0.7875], ["N", 0.7133, 0.9625, 0.88], ["Al", 0.6958, 0.1573, 0.8318], ["Si", 0.7092, 0.3127, 0.6993], ["O", 0.2246, 0.2672, 0.6661], ["O", 0.7215, 0.3776, 0.631], ["Si", 0.6727, 0.8036, 0.8952], ["O", 0.6677, 0.8759, 0.6317], ["O", 0.0296, 0.2248, 0.7196], ["O", 0.0077, 0.5129, 0.6311], ["O", 0.5386, 0.769, 0.917], ["Al", 0.2444, 0.1666, 0.7727], ["N", 0.6485, 0.1667, 0.9156], ["Si", 0.7916, 0.9688, 0.8463], ["O", 0.8248, 0.4512, 0.6767], ["O", 0.2876, 0.6626, 0.6325], ["O", 0.9894, 0.9436, 0.7395]]}, "definitions": "The barrier for holes is the channel's valence edge less the insulator's, and that for electrons is the insulator's conduction edge less the channel's. By our own rule, the glass's valence edge passes over one filled level for every 20 anions, which in oxides usually puts it 0.2 to 0.7 eV under the highest, and with nitrogen can put it further. Its conduction edge passes over up to as many empty levels that are spread over fewer than ten atoms.", "run_times": ["r²SCAN and HSE06 on the channel's crystal (4 atoms): 11 s on 16 vCPUs (Intel Xeon).", "melt, quench and vibrations of the glass with PET-MAD, 6 runs (122 atoms): 3,260 to 3,949 s each on 4 vCPUs (AMD EPYC).", "r²SCAN relaxation of the glass in the DFT code, 6 runs (122 atoms): 110 to 464 s each on 16 vCPUs (AMD EPYC, Intel Xeon).", "levels of the glass in the DFT code, once with HSE06 and twice with dielectric-dependent PBE0, 6 runs (122 atoms): 209 to 330 s each on 16 vCPUs (AMD EPYC, Intel Xeon).", "melt and quench of the insulator on the channel with PET-MAD, 10 runs (304 atoms): 671 to 2,157 s each on 16 vCPUs (AMD EPYC, Intel Xeon).", "r²SCAN relaxation of the stack in the DFT code, 10 runs (394 atoms): 447 to 1,573 s each on 16 vCPUs (AMD EPYC, Intel Xeon)."]}